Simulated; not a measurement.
{"formula": "Ca2Ni4RhSb3", "space_group": "P-4m2", "property": "Bader charges", "method": {"name": "r²SCAN, with Bader's analysis of the density", "program": "our DFT code", "known_error": "In our tests on over 100 crystals, our DFT code's and VASP's mean charges of an element differed by 0.01 e in the median, and by about 0.3 e at most, in perchlorates, where our DFT code's match a calculation with all the electrons."}, "notes": ["Sites are numbered by element in the order of the structure's list, and are given only where an element's atoms differ by 0.05 e or more.", "A Bader charge is not an oxidation state: in a salt it's usually smaller, and in an alloy it also counts how the atoms share the space.", "Our own script averages the atoms' charges, and gives any maximum of the density on a bond between two like atoms of a non-metal or metalloid to those atoms.", "Electrons between the atoms, as in an electride, count as an atom's unless the density has a maximum there.", "The values leave out spin–orbit coupling.", "The remaining notes are on the crystal's structure and ground state.", "The magnetic orders were compared without spin–orbit coupling, which is strong on Rh, and can change which is lowest."], "caution": "The crystal's structure or ground state is in some doubt; see the notes after the results.", "values": {"mean_charges_e": {"Ca": 1.41, "Ni": -0.32, "Rh": -0.58, "Sb": -0.32}, "charges_of_unlike_sites_e": {"Ni1": -0.25, "Ni2": -0.25, "Ni3": -0.39, "Sb1": -0.11, "Sb2": -0.43}, "mean_basin_volumes_Å3": {"Ca": 13.6, "Ni": 15.5, "Rh": 20.6, "Sb": 24.9}}, "structure": {"cell": {"a": 4.211, "c": 10.403}, "sites": [["Ca", "2g", 0, 0.5, 0.2531], ["Ni", "1a", 0, 0, 0], ["Ni", "1b", 0.5, 0.5, 0], ["Ni", "2g", 0, 0.5, 0.6296], ["Rh", "1c", 0.5, 0.5, 0.5], ["Sb", "1d", 0, 0, 0.5], ["Sb", "2g", 0, 0.5, 0.8678]], "relaxed_in": "r²SCAN", "starting_structure": "a calculated one from the Alexandria database"}, "ground_state": {"method": "r²SCAN", "program": "our DFT code", "energy_above_hull_meV_per_atom": 77, "magnetic_order": "antiferromagnetic", "kind_of_order_is_decided_in_this_method": false}, "notes_on_the_results": {"notes": ["The remaining notes are on the crystal's structure and ground state.", "The magnetic order is undecided, since the lowest states are too close to rank with confidence. DFT often gives a metal weak moments that the real one lacks, so this one's may not be real."]}, "run_times": {"this_property": ["Our DFT code, r²SCAN single point with Bader charges (20 atoms, 288 k-points, spin-polarised): 70 s on 16 vCPUs (AMD EPYC)."]}}